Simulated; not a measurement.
{"formula": "C2H9FeNO7P2", "space_group": "P-1", "property": "electronic permittivity and Born charges", "method": {"name": "HSE06 perturbation theory, with the ions held, on the structure from r²SCAN+U+rVV10 (U = 2.5 eV on Fe), in its magnetic order", "program": "dft", "known_error": "In our tests of HSE06 on 15 magnetic insulators, beside four in which it gave no value or didn't finish, the electronic permittivity was typically 6% from the measured one, and no crystal's mean error was much over 10%, except in two compounds of Eu, whose values were 20 and 51% too high, but no tested crystal was molecular or hydrogen-bonded or was made of layers or chains."}, "notes": ["The indices and the reflectance, at normal incidence, hold well below the gap and above the vibrations, and the polarisability is by Clausius and Mossotti's relation. A single permittivity is a mean over directions, and the single index and the reflectance follow from the mean electronic permittivity. The principal indices are listed lowest first, and the birefringence is their spread.", "Tensors have x along a and y in the plane of a and b, and a Born tensor is that of the atom at its site's listed position, with a row for each direction of the field. An element's sites are numbered in the structure's order.", "The structure's stability wasn't tested in HSE06.", "The remaining notes are on the crystal's structure and ground state.", "In our tests on oxides, the gap in r²SCAN with a U missed measured ones by 0.5 eV on average, and was about as often too wide as too narrow.", "r²SCAN+U+rVV10 can choose the wrong magnetic order, or give one to a crystal that really has none."], "values": {"electronic_permittivity": 2.61, "refractive_index": 1.62, "principal_refractive_indices": [1.597, 1.623, 1.629], "birefringence": 0.032, "reflectance_below_the_gap": 0.056, "electronic_polarisability_Å3_per_formula_unit": 16.4, "electronic_permittivity_tensor": [[2.65, -0.01, 0], [-0.01, 2.64, 0.01], [0, 0.01, 2.55]], "born_charges_e": [{"site": "N", "mean": -0.84, "tensor": [[-0.81, -0.01, -0.04], [0.05, -1.0, -0.05], [0, -0.1, -0.71]]}, {"site": "H1", "mean": 0.52, "tensor": [[0.79, -0.17, 0.32], [-0.27, 0.41, -0.15], [0.24, -0.07, 0.37]]}, {"site": "H2", "mean": 0.58, "tensor": [[0.38, 0.12, -0.26], [0.09, 0.47, -0.21], [-0.21, -0.25, 0.89]]}, {"site": "H3", "mean": 0.54, "tensor": [[0.24, 0.04, 0], [0.02, 0.39, 0.28], [-0.04, 0.25, 0.98]]}, {"site": "H4", "mean": 0.99, "tensor": [[0.39, 0.18, 0.07], [0.28, 2.11, 0.68], [0.05, 0.38, 0.48]]}, {"site": "H5", "mean": 0.06, "tensor": [[0.1, 0.03, -0.05], [0.02, 0.03, -0.05], [-0.04, -0.06, 0.04]]}, {"site": "H6", "mean": 0.02, "tensor": [[0.12, -0.03, -0.01], [-0.04, 0, 0.08], [0, 0.11, -0.06]]}, {"site": "H7", "mean": 0.59, "tensor": [[0.48, -0.4, -0.12], [-0.34, 1.02, 0.16], [-0.1, 0.2, 0.28]]}, {"site": "H8", "mean": 0.57, "tensor": [[0.57, 0.48, -0.08], [0.42, 0.88, -0.07], [-0.07, -0.09, 0.26]]}, {"site": "H9", "mean": 0.07, "tensor": [[-0.01, -0.03, 0.03], [-0.02, 0.12, 0], [0.01, 0, 0.1]]}, {"site": "Fe", "mean": 2.33, "tensor": [[2.88, -0.28, 0.05], [-0.15, 1.97, -0.1], [-0.03, -0.09, 2.13]]}, {"site": "C1", "mean": -0.07, "tensor": [[0.49, 0.01, -0.16], [0.03, -0.51, 0.11], [-0.15, 0.13, -0.18]]}, {"site": "C2", "mean": -0.08, "tensor": [[-0.12, 0, -0.11], [0.02, -0.05, -0.05], [0.11, -0.04, -0.07]]}, {"site": "P1", "mean": 3.13, "tensor": [[3.44, -0.15, 0.08], [-0.09, 3.16, 0.29], [0.19, 0.3, 2.79]]}, {"site": "P2", "mean": 3.04, "tensor": [[3.37, 0.08, 0], [-0.09, 3.0, -0.5], [0.08, -0.38, 2.76]]}, {"site": "O1", "mean": -1.1, "tensor": [[-1.48, -0.08, 0.22], [-0.03, -0.66, -0.04], [0.14, 0.01, -1.15]]}, {"site": "O2", "mean": -1.69, "tensor": [[-1.9, 0.13, -0.53], [0.13, -1.43, -0.12], [-0.6, -0.21, -1.73]]}, {"site": "O3", "mean": -1.72, "tensor": [[-1.76, -0.23, -0.51], [-0.24, -1.21, -0.06], [-0.57, -0.08, -2.2]]}, {"site": "O4", "mean": -1.82, "tensor": [[-1.29, 0.23, -0.08], [0.19, -2.94, -0.66], [-0.06, -0.49, -1.24]]}, {"site": "O5", "mean": -1.71, "tensor": [[-0.91, -0.2, 0.16], [-0.25, -2.63, 0.51], [0.13, 0.52, -1.59]]}, {"site": "O6", "mean": -1.74, "tensor": [[-2.61, 0.21, 0.43], [0.14, -1.57, -0.06], [0.4, -0.03, -1.05]]}, {"site": "O7", "mean": -1.68, "tensor": [[-2.37, 0.09, 0.58], [0.13, -1.56, 0], [0.53, -0.01, -1.11]]}]}, "structure": {"cell": {"a": 5.504, "b": 7.668, "c": 9.876, "alpha": 71.61, "beta": 82.67, "gamma": 87.3}, "sites": [["N", "2i", 0.2052, 0.146, 0.3655], ["H", "2i", 0.0507, 0.1825, 0.3133], ["H", "2i", 0.125, 0.7977, 0.0589], ["H", "2i", 0.1587, 0.1246, 0.474], ["H", "2i", 0.2331, 0.8425, 0.8409], ["H", "2i", 0.2087, 0.3882, 0.0339], ["H", "2i", 0.2677, 0.1506, 0.0564], ["H", "2i", 0.2915, 0.0331, 0.3446], ["H", "2i", 0.3186, 0.2595, 0.3327], ["H", "2i", 0.4936, 0.3167, 0.9629], ["Fe", "2i", 0.1777, 0.6372, 0.3633], ["C", "2i", 0.1933, 0.3163, 0.843], ["C", "2i", 0.2973, 0.2903, 0.9833], ["P", "2i", 0.2763, 0.544, 0.7122], ["P", "2i", 0.2821, 0.14, 0.7552], ["O", "2i", 0.073, 0.6864, 0.137], ["O", "2i", 0.0978, 0.1586, 0.6487], ["O", "2i", 0.1245, 0.5573, 0.5893], ["O", "2i", 0.2023, 0.6928, 0.7804], ["O", "2i", 0.2357, 0.9514, 0.8805], ["O", "2i", 0.4481, 0.4618, 0.3303], ["O", "2i", 0.4519, 0.8464, 0.3072]], "relaxed_in": "r²SCAN+U+rVV10 (U = 2.5 eV on Fe)", "starting_structure": "a measured one from the Crystallography Open Database"}, "ground_state": {"method": "r²SCAN+U+rVV10", "program": "dft", "energy_above_hull_meV_per_atom": 90, "magnetic_order": "antiferromagnetic"}, "run_times": {"this_property": ["HSE06 single point (88 atoms, 8 k-points, spin-polarised): 31 min on 16 vCPUs (AMD EPYC).", "HSE06 DFPT permittivity and Born charges with their ground state (88 atoms, 8 k-points, spin-polarised): 79 min on 32 vCPUs (AMD EPYC).", "Together these used 50 vCPU-hours."]}}